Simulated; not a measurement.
{"formula": "Sr2ZnBiP", "space_group": "P2_1/m", "property": "point defect", "of": {"defect": "Fe on Zn's site"}, "method": {"name": "r²SCAN+rVV10 supercell at one k-point, searched from several starting structures in PBEsol, corrected for its size, and set against HSE06's band edges", "program": "VASP 6.6.1, with our DFT code for the band edges and the permittivity, and pydefect 0.10.1 for the correction", "known_error": "Twenty-nine levels of Ti to Cu, nearly all in tetrahedral semiconductors, were 0.2 eV from measured ones on average, but both in gaps of over 3.5 eV were 0.8 too high; formation energies were 0.5 eV off for Schottky and Frenkel pairs, nearly all in halides, and a like calculation of neutral oxygen vacancies was 0.8 eV off."}, "notes": ["Charges from +2 to −2 were calculated, in a supercell of 50 atoms whose images lie 11.2 Å apart. There, at one mean-value k-point, away from Γ, VASP relaxed 25 defect structures with PBEsol, and then, with r²SCAN+rVV10, the best at each charge that the defect held. A relaxation stops, often at its first step in the second functional, once it is predicted to gain under 4 meV more in the first or 8 meV in the second, and that gain is counted. One that runs out of steps may have up to 50 meV left. The size correction (after Kumagai and Oba) uses a static permittivity of 13 to 20 by axis.", "Where Fe has a partly filled d or f shell, its levels are less sure, since r²SCAN misplaces such a shell.", "An electron that might trap itself beside it wasn't sought. Only the nearest neighbours are listed, so longer bonds may be left out.", "The remaining notes are on the crystal's structure and ground state.", "Without spin–orbit coupling, the gap in r²SCAN+rVV10 of a compound of Pb, Bi or Po can be far wider than the real one, as it is in PbTe and Bi₂Te₃.", "With spin–orbit coupling a gap in r²SCAN+rVV10 is usually too narrow, so it needn't be nearer the real one than the gap without."], "values": {"host_band_gap_eV": 0.84, "stable_charges": [0, -1], "transition_levels": [{"charges": "0/-1", "above_valence_band_eV": 0.65, "below_conduction_band_eV": 0.18}], "formation_energy_with_fermi_level_at_valence_band_top_eV": {"0": 0.94, "-1": 1.59}, "formation_energy_with_fermi_level_in_mid_gap_eV": 0.94, "growth_for_these_energies": {"favours_the_defect": "most", "chemical_potentials_from_elements_at_0_K_eV": {"Fe": 0.0, "Zn": -0.12}, "in_equilibrium_with": ["elemental Fe", "solid Sr₄Zn₅₁ from the Materials Project", "solid Sr₂ZnP₂ from Alexandria", "solid SrZn₂P₂ from the Materials Project"]}, "unpaired_electrons": {"0": 4, "-1": 3}, "capture_of_a_carrier": {"charge_before": -1, "captures": "hole", "zero_phonon_line_eV": 0.65, "relaxation_energy_eV": 0.19, "mean_phonon_energy_meV": 20, "huang_rhys_factor": 9.4, "classical_barrier_to_nonradiative_capture_eV": 0.3, "emission_peak_if_radiative_eV": 0.47, "emission_width_at_300_K_eV": 0.24}}, "structure": {"cell": {"a": 7.585, "b": 4.484, "c": 9.378, "beta": 106.74}, "sites": [["Sr", "2e", 0.1946, 0.25, 0.3932], ["Sr", "2e", 0.2259, 0.25, 0.9733], ["Zn", "2e", 0.5191, 0.25, 0.74], ["Bi", "2e", 0.6938, 0.25, 0.3014], ["P", "2e", 0.8286, 0.25, 0.8235]], "relaxed_in": "r²SCAN+rVV10", "starting_structure": "a calculated one from the Alexandria database"}, "ground_state": {"method": "r²SCAN+rVV10", "program": "our DFT code", "energy_above_hull_meV_per_atom": 3, "magnetic_order": "none"}, "notes_on_the_results": {"notes": ["Aligned by the mean electrostatic potential, HSE06's valence-band top lies 0.18 eV below r²SCAN+rVV10's, and its conduction-band bottom 0.12 eV above r²SCAN+rVV10's, whose gap is 0.54 eV with the supercell's settings. These values leave out spin–orbit coupling, which narrows the ground state's gap by 0.14 eV. Unless it is said below, a deep level stays put while those edges move, so its depth changes by that edge's shift.", "At a charge of 0, with four unpaired electrons and 92% of the atoms' spin on one Fe, it has 1 P at 2.20 Å and 2 Bi at 2.71 Å, where Zn had 1 P at 2.25 Å and 2 Bi at 2.73 Å. At a charge of −1, with three unpaired electrons and 97% of the atoms' spin on one Fe, it has 1 P at 2.20 Å and 2 Bi at 2.76 Å, where Zn had 1 P at 2.25 Å and 2 Bi at 2.73 Å.", "These energies put the crystal 3 meV per atom above its competing phases of other formulas, which is within the functional's error, so it is taken as level with them, which narrows the chemical potentials' range or fixes them.", "At a charge of −1 the defect can capture a hole from the valence-band top, which frees 0.65 eV. The atoms then move, by 2.0 amu^½ Å in mass-weighted distance, and give 0.19 eV to phonons, so the emission peaks at 0.47 eV. Of that relaxation, 0.07 eV is the correction for the cell's size, mostly for the ions' polarisation beyond it. The motion and its forces are only those within the cell. By the forces that set off that motion, the phonons' mean energy is 20 meV, and so the Huang–Rhys factor is 9.4. That makes the band 0.14 eV wide at half its height in the cold, and 0.24 eV at 300 K. The two states' parabolas cross 0.30 eV up, which is the classical barrier to capture without light. Any error in HSE06's gap passes into these energies. Stiff modes rule the phonons' mean energy, so the Huang–Rhys factor is a lower bound. This isn't the light of a transition within Fe's own d or f shells, which wasn't calculated. In our tests in GaN, this method's emission peaks were 0.15 to 0.9 eV too low."]}, "run_times": {"this_property": ["Our DFT code, r²SCAN single point, 2 runs (10 atoms): 10 s (36 k-points) and 22 s (120 k-points) on 4 vCPUs (AMD EPYC).", "Our DFT code, r²SCAN single point with band energies (10 atoms, 72 k-points, bands at 134 k-points): 13 s on 16 vCPUs (AMD EPYC).", "Our DFT code, r²SCAN single point with band energies, 2 runs (10 atoms, 72 k-points): 16 s (bands at 16 k-points) and 16 s (bands at 15 k-points) on 4 vCPUs (AMD EPYC).", "Our DFT code, HSE06 single point with band energies (10 atoms, 50 k-points, bands at 1 k-point): 1.7 min on 16 vCPUs (AMD EPYC).", "Our DFT code, r²SCAN single point with band energies (10 atoms, 72 k-points, bands at 4 k-points): 19 s on 4 vCPUs (Intel Xeon).", "Our DFT code, r²SCAN DFPT Γ-point phonons, permittivity and Born charges with their ground state (10 atoms, 120 k-points, further k-points of its own for the field's response): 1.9 min on 16 vCPUs (AMD EPYC).", "pydefect, finite-size charge corrections, 25 runs: 2 to 3 s each on 4 vCPUs, summing to 55 s.", "Its runs, timed or not, include those on the perfect crystal, and any on an element, but not those behind its hull of competing phases."]}}